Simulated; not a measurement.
{"formula": "Fr4TlBr5", "space_group": "I4", "property": "relaxed structure and formation energy", "method": {"name": "r²SCAN+rVV10", "program": "our DFT code", "known_error": "On compounds with a large volume per atom in our tests, it missed measured formation enthalpies by 0.06 eV per atom and volumes by 1.7% on average."}, "notes": ["A learned potential took the relaxation's first steps, and DFT finished it. No distortion of lower symmetry was looked for, except any that an order of spins or orbitals brings, so the crystal may be unstable against one.", "The values with spin–orbit coupling rest on a further run, with no atom moved. All the others leave it out. In our tests on six compounds, our DFT code and VASP differed by 0.01 eV per atom on average in the coupling's effect on the formation energy.", "The hull is built from a list of measured and predicted phases of these elements, in the same method. Most of those were relaxed by a learned potential and then loosely by DFT, which in a few left the potential's cell as it was.", "A label such as Br1 counts that element's sites, in the structure's order.", "The formation energy is relative to bcc Fr (a calculated form, as the solid has never been made), hcp Tl and solid Br₂.", "Our list of phases has no other structure of this formula, so none was compared.", "Nearly all the compounds of Fr from which the hull is built are copies of like elements' compounds, so a missing competing phase is likelier than usual.", "Francium has no stable isotope, so this crystal is radioactive.", "Without spin–orbit coupling, the gap in r²SCAN+rVV10 of a halide of Tl or Pb is typically about 10% too narrow.", "With spin–orbit coupling a gap in r²SCAN+rVV10 is usually too narrow, so it needn't be nearer the real one than the gap without."], "structure": {"cell": {"a": 11.355, "c": 7.29}, "sites": [["Fr", "8c", 0.0933, 0.2993, 0], ["Tl", "2a", 0, 0, 0.5047], ["Br", "2a", 0, 0, 0.0769], ["Br", "8c", 0.095, 0.281, 0.5003]], "relaxed_in": "r²SCAN+rVV10", "before_relaxation": {"source": "a guess, made by putting other elements into another crystal's structure, with its cell estimated from like compounds, by learned potentials and a fit to DFT's volumes", "space_group": "I4", "cell": {"a": 11.562, "c": 7.393}, "sites": [["Fr", "8c", 0.0955, 0.2993, 0], ["Tl", "2a", 0, 0, 0.5008], ["Br", "2a", 0, 0, 0.069], ["Br", "8c", 0.0955, 0.2866, 0.5001]]}}, "values": {"formation_energy_eV_per_atom": -1.724, "energy_above_hull_meV_per_atom": 60, "band_gap_eV": 4.2, "gap_is_direct": false, "least_direct_gap_eV": 4.22, "density_g_per_cm3": 5.29, "volume_Å3_per_atom": 46.99, "magnetic_order": "none", "formation_energy_with_spin_orbit_eV_per_atom": -1.708, "band_gap_with_spin_orbit_eV": 3.86, "least_direct_gap_with_spin_orbit_eV": 3.86, "dimensions_of_bonding": 3, "is_polar": true, "nearest_neighbours_Å": {"Tl–Br": 3.12, "Fr–Br": 3.6}, "neighbours": {"Fr": "6 Br (1 at 3.60, 4 at 3.65 and 1 at 3.74 Å) [FrBr₆ octahedron, angles 78 to 96°]", "Tl": "5 Br (1 at 3.12 and 4 at 3.37 Å) [TlBr₅ square pyramid]", "Br1": "1 Tl at 3.12 Å and 4 Fr at 3.60 Å", "Br2": "1 Tl at 3.37 Å and 5 Fr (4 at 3.65 and 1 at 3.74 Å)"}, "lowest_mixture_of_other_formulas": [{"formula": "FrBr", "space_group": "Pm-3m", "share_of_atoms": 0.8, "formation_energy_eV_per_atom": -1.992, "structure_is_by_analogy": true}, {"formula": "TlBr", "space_group": "Pm-3m", "share_of_atoms": 0.2, "formation_energy_eV_per_atom": -0.954, "structure_is_from": "the Materials Project"}], "energy_above_that_mixture_meV_per_atom": 60}, "notes_on_the_results": {"notes": ["The relaxed crystal is itself among the listed phases, one built by analogy with a form of Cs₄TlBr₅.", "No moments survive from a start with parallel spins.", "The band gap is indirect, from the zone-boundary point k = (0.5, 0.5, 0.5) to a point near k = (0.02, 0.03, 0.49). The least direct gap lies at the zone-boundary point k = (0.5, 0, 0.5). Here k is in the reciprocal axes of the conventional cell."]}, "run_times": {"relaxation_and_ground_state": ["The learned potential PET-MAD, first guess at the structure, which DFT may not use (10 atoms): 16 s on 4 vCPUs (Intel Xeon).", "Our DFT code, r²SCAN+rVV10 single point, 2 runs (10 atoms): 48 s (3×3×3 k-mesh) and 4.3 min (24 k-points, spin-polarised) on 4 vCPUs (Intel Xeon).", "Our DFT code, r²SCAN+rVV10 relaxation (10 atoms, 24 k-points, 7 steps): 9.0 min on 4 vCPUs (Intel Xeon).", "Our DFT code, r²SCAN+rVV10 relaxation (10 atoms, 96 k-points, 2 steps): 43 s on 16 vCPUs (Intel Xeon).", "Our DFT code, r²SCAN+rVV10 single point with band energies, 2 runs (10 atoms, 24 k-points): 25 s (bands at 38 k-points) and 39 s (bands at 31 k-points) on 16 vCPUs (Intel Xeon).", "Our DFT code, r²SCAN+rVV10 single point with band energies (10 atoms, 24 k-points, bands at 17 k-points): 61 s on 4 vCPUs (Intel Xeon).", "Our DFT code, r²SCAN+rVV10+SOC single point with band energies, 2 runs (10 atoms, 3×3×3 k-mesh): 43 s (bands at 10 k-points) and 11 min (with a search for the band edges over many further k-points) on 16 vCPUs.", "Together these used 4.5 vCPU-hours."]}}